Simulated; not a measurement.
{"formula": "Ba4PSe2Cl", "space_group": "P2/m", "property": "band gap", "method": {"name": "HSE06, without phonons or spin–orbit coupling, but for the values that name the coupling", "program": "dft", "known_error": "In our tests on 150 semiconductors to which it gave 1 to 4 eV, HSE06 missed the measured gap by 0.3 eV on average, and was up to about 1 eV too narrow in ionic ones."}, "values": {"band_gap_eV": 1.25, "gap_type": "direct", "valence_top_at": "Γ", "conduction_bottom_at": "Γ", "least_direct_gap_eV": 1.25, "band_gap_with_spin_orbit_eV": 1.22}, "structure": {"cell": {"a": 8.018, "b": 4.658, "c": 7.996, "beta": 109}, "sites": [["Ba", "2m", 0.2517, 0, 0.7644], ["Ba", "2n", 0.2425, 0.5, 0.2392], ["P", "1a", 0, 0, 0], ["Se", "1e", 0.5, 0.5, 0], ["Se", "1g", 0.5, 0, 0.5], ["Cl", "1f", 0, 0.5, 0.5]], "relaxed_in": "r²SCAN+rVV10", "starting_structure": "a calculated one from the Alexandria database"}, "ground_state": {"method": "r²SCAN+rVV10", "program": "dft", "energy_above_hull_meV_per_atom": 25, "band_gap_eV": 0.79, "magnetic_order": "none"}, "notes_on_the_results": {"notes": ["The gap with spin–orbit coupling is HSE06's, less the 0.03 eV that the coupling takes from the gap in r²SCAN on this structure."]}, "run_times": {"this_property": ["HSE06 single point with band energies (8 atoms, 54 k-points, bands at 6 k-points): 27 s on 16 vCPUs (Intel Xeon).", "r²SCAN single point, 2 runs (8 atoms): 7 s (32 k-points) and 23 s (128 k-points) on 4 vCPUs (Intel Xeon).", "r²SCAN single point with band energies (8 atoms, 80 k-points, bands at 137 k-points): 12 s on 16 vCPUs (Intel Xeon).", "r²SCAN single point with band energies (8 atoms, 80 k-points, bands at 5 k-points): 17 s on 4 vCPUs (Intel Xeon).", "r²SCAN+SOC single point with band energies (8 atoms, 54 k-points, with a search for the band edges over many further k-points): 16 s on 16 vCPUs (Intel Xeon).", "Together these used 18 vCPU-minutes.", "Of these, the runs added for a study of the band edges with spin–orbit coupling (methods run: r²SCAN, r²SCAN+SOC) used 11 vCPU-minutes.", "A calculation may also rest on runs that weren't added for it."]}}